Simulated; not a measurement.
{"formula": "AuGaS2", "space_group": "Pc", "property": "relaxed structure and formation energy", "method": {"name": "r²SCAN", "program": "our DFT code", "known_error": "On compounds other than oxides and halides in our tests, it missed measured formation enthalpies by 0.06 eV per atom and volumes by 1.6% on average. Its competing phases and elements may have used any of our builds. Put on one zero, their energies agreed within 0.13 meV per atom in nine of ten, but about one magnetic run in fifty ended in another state."}, "notes": ["A learned potential took the relaxation's first steps, and DFT finished it. No distortion of lower symmetry was looked for, except any that an order of spins or orbitals brings, so the crystal may be unstable against one.", "The values with spin–orbit coupling rest on a further run, with no atom moved. All the others leave it out. In our tests on six compounds, our DFT code and VASP differed by 0.01 eV per atom on average in the coupling's effect on the formation energy.", "The hull is built from a list of measured and predicted phases of these elements, in the same method. Most of those were relaxed by a learned potential and then loosely by DFT, which in a few left the potential's cell as it was.", "In our tests the cohesive energies of 22 transition metals missed by 0.4 eV per atom on average, and a compound carries its elements' errors in proportion.", "A label such as S1 counts that element's sites, in the structure's order.", "The formation energy is relative to fcc Au, α-Ga and orthorhombic S₈.", "The gap in r²SCAN is typically 20 to 30% too narrow, by our tests."], "values": {"formation_energy_eV_per_atom": -0.47, "energy_above_hull_meV_per_atom": 80, "cohesive_energy_eV_per_atom": 3.51, "band_gap_eV": 1.43, "gap_is_direct": false, "least_direct_gap_eV": 1.49, "density_g_per_cm3": 6.19, "volume_Å3_per_atom": 22.18, "magnetic_order": "none", "formation_energy_with_spin_orbit_eV_per_atom": -0.459, "band_gap_with_spin_orbit_eV": 1.38, "least_direct_gap_with_spin_orbit_eV": 1.45, "dimensions_of_bonding": 3, "is_polar": true, "nearest_neighbours_Å": {"Ga–S": 2.24, "Au–S": 2.31}, "neighbours": {"Au": "3 S (2 at 2.31 and 1 at 3.20 Å, the nearest two 166° apart) [AuS₃, flat, with angles of 84, 110 and 166°; 2 more S at 3.68 to 3.74 Å]", "Ga": "4 S (1 at 2.24, 2 at 2.32 and 1 at 2.37 Å) [GaS₄, with angles of 94 to 128°]", "S1": "1 Ga at 2.24 Å and 3 Au (2 at 2.31 and 1 at 3.20 Å)", "S2": "3 Ga (2 at 2.32 and 1 at 2.37 Å)"}, "shortest_distances_of_other_pairs_Å": {"Au–Au": 3.27, "Au–Ga": 3.7, "Ga–Ga": 3.76}, "lowest_mixture_of_other_formulas": [{"formula": "Ga2S3", "space_group": "Cc", "share_of_atoms": 0.625, "formation_energy_eV_per_atom": -0.813, "structure_is_from": "the Materials Project"}, {"formula": "Au2S", "space_group": "Pn-3m", "share_of_atoms": 0.375, "formation_energy_eV_per_atom": -0.112, "structure_is_from": "the Materials Project"}], "energy_above_that_mixture_meV_per_atom": 80}, "structure": {"cell": {"a": 3.755, "b": 8.679, "c": 6.535, "beta": 123.61}, "sites": [["Au", "2a", 0, 0.0057, 0], ["Ga", "2a", 0.446, 0.3845, 0.5588], ["S", "2a", 0.454, 0.1808, 0.772], ["S", "2a", 0.6904, 0.3959, 0.302]], "relaxed_in": "r²SCAN", "before_relaxation": {"source": "a calculated one from the Alexandria database", "space_group": "Pc", "cell": {"a": 3.801, "b": 8.786, "c": 6.6, "beta": 123.54}, "sites": [["Au", "2a", 0, 0.0049, 0], ["Ga", "2a", 0.4552, 0.3844, 0.5689], ["S", "2a", 0.4526, 0.1792, 0.7767], ["S", "2a", 0.7001, 0.3964, 0.3116]]}}, "notes_on_the_results": {"notes": ["Through its 3 S, Au shares corners with 6 Au (Au–S–Au 71 to 93°) and 3 Ga. Through its 4 S, Ga shares corners with 3 Au and 6 Ga (Ga–S–Ga 107 to 113°).", "Another structure of this formula, one built by analogy with a form of AgGaS₂, in space group Cc, lies 46 meV per atom below the crystal. That structure has a formation energy of −0.516 eV per atom and 22.0 Å³ per atom, and is listed with 8 atoms in its primitive cell. On its own mesh of k-points, that structure's gap is 1.8 eV in r²SCAN.", "No moments survive from a start with parallel spins.", "The band gap is indirect, from the zone-boundary point k = (0, 0.5, 0) to Γ. The least direct gap lies at Γ. Here k is in the reciprocal axes of the conventional cell."]}, "run_times": {"relaxation_and_ground_state": ["The learned potential PET-MAD, first guess at the structure, which DFT may not use (8 atoms): 14 s on 4 vCPUs (AMD EPYC).", "Our DFT code, r²SCAN single point, 3 runs (8 atoms): from 8 s (48 k-points, spin-polarised) to 27 s (210 k-points) on 4 vCPUs, summing to 43 s.", "Our DFT code, r²SCAN relaxation (8 atoms, 48 k-points, 7 steps): 30 s on 4 vCPUs (Intel Xeon).", "Our DFT code, r²SCAN single point with band energies, 2 runs (8 atoms, 60 k-points): 15 s (bands at 19 k-points) and 31 s (bands at 125 k-points) on 4 vCPUs (Intel Xeon).", "Our DFT code, r²SCAN+SOC single point with band energies (8 atoms, 36 k-points, bands at 13 k-points): 8 s on 16 vCPUs (Intel Xeon).", "Together these used 11 vCPU-minutes."]}}